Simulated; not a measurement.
{"material": "amorphous Co₆₆Si₂₀B₁₄", "nominal_atomic_percent": {"B": 14.0, "Co": 66.0, "Si": 20.0}, "how_its_cells_were_made": "The learned potential PET-OMat-S 1.0 cooled 4 melts of about 100 atoms (starting temperature 2400 to 2600 K) at 67 to 70 K/ps, with its pressure corrected to DFT's, to 45% of their starting temperature, and then to 300 K in a few ps. VASP, in r²SCAN at one k-point, with collinear spin from a ferromagnetic start, then relaxed each glass's atoms and volume at 0 K. So fast a quench leaves more disorder than a real glass has, and the composition may really crystallise or unmix.", "cell": "Number 2 of 4. One cell's values scatter about the glass's.", "atoms_in_the_cell": {"B": 14, "Co": 66, "Si": 20}, "structure": {"method": "A learned potential's quench, relaxed in r²SCAN by VASP.", "cubic_cell_side_angstrom": 10.048, "positions_angstrom": {"B": [[8.58, 0.44, 4.53], [8.41, 8.8, 1.78], [6.63, 4.3, 7.91], [5.0, 3.64, 8.4], [3.6, 5.93, 2.75], [7.39, 8.28, 8.84], [4.59, 7.23, 10.02], [8.71, 5.99, 0.05], [4.55, 2.31, 9.65], [1.59, 0.22, 4.4], [1.3, 0.51, 1.55], [3.15, 4.82, 5.77], [3.03, 7.61, 3.4], [1.23, 8.06, 9.89]], "Co": [[6.53, 2.32, 8.63], [5.86, 5.68, 2.6], [8.99, 7.97, 9.87], [9.06, 0.39, 0.79], [4.21, 1.97, 7.64], [7.51, 6.33, 8.34], [4.43, 7.69, 1.9], [2.22, 5.98, 4.38], [6.76, 8.99, 0.59], [0.24, 9.4, 5.75], [7.55, 4.92, 6.14], [4.63, 0.61, 5.59], [2.26, 0.93, 6.3], [9.81, 4.69, 1.18], [9.48, 6.51, 5.0], [1.14, 0.04, 9.7], [5.17, 8.41, 6.04], [2.11, 4.41, 2.37], [9.96, 0.53, 3.04], [5.04, 5.67, 8.64], [0.6, 6.23, 9.26], [7.5, 0.48, 2.68], [8.28, 0.69, 6.46], [6.44, 6.57, 0.4], [0.41, 8.64, 1.64], [5.49, 8.11, 8.48], [8.39, 6.78, 1.99], [1.78, 8.46, 7.92], [1.38, 5.27, 6.79], [5.01, 0.02, 1.73], [7.13, 6.9, 4.63], [5.1, 0.37, 9.4], [0.17, 1.71, 5.15], [5.65, 3.95, 0.24], [2.87, 8.85, 5.23], [3.03, 4.29, 8.2], [3.54, 6.62, 6.75], [1.89, 1.82, 3.12], [8.3, 4.84, 3.52], [0.87, 2.4, 0.94], [7.58, 8.37, 6.83], [4.08, 4.27, 3.88], [7.8, 0.24, 8.84], [6.54, 8.16, 2.77], [8.08, 2.6, 4.45], [4.61, 6.68, 4.44], [6.82, 9.44, 4.84], [3.92, 5.49, 0.8], [2.08, 6.95, 1.56], [8.07, 4.16, 9.36], [8.48, 2.62, 1.73], [1.89, 3.58, 4.71], [6.2, 3.01, 2.57], [9.58, 7.18, 7.26], [6.37, 2.52, 6.25], [3.27, 8.83, 0.0], [0.3, 1.23, 7.76], [8.79, 8.54, 3.78], [3.13, 1.18, 0.82], [4.94, 4.41, 6.44], [8.64, 2.85, 7.12], [1.06, 8.11, 3.79], [2.68, 9.49, 2.65], [9.74, 4.18, 5.31], [4.1, 1.57, 3.26], [0.57, 3.65, 8.76]], "Si": [[4.7, 9.15, 3.84], [1.38, 7.38, 5.99], [0.34, 6.03, 2.92], [7.49, 4.66, 1.39], [3.75, 9.56, 7.59], [1.89, 4.6, 0.2], [6.13, 1.48, 4.2], [2.28, 1.99, 8.89], [9.29, 5.04, 7.6], [6.12, 0.29, 7.24], [0.11, 3.28, 3.14], [4.01, 3.19, 1.63], [6.69, 1.46, 0.69], [1.25, 3.01, 6.76], [5.96, 6.47, 6.67], [9.58, 9.23, 8.02], [2.84, 6.66, 8.98], [6.24, 4.32, 4.47], [9.04, 2.2, 9.48], [3.83, 2.64, 5.45]]}}, "density": {"method": "The volume that VASP's r²SCAN gave after the learned potential's quench.", "known_error": "Against 31 measured amorphous metals it was 3% high on average, and its root-mean-square error in a change was 9%.", "g_per_cm3": 7.53}}